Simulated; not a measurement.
{"formula": "HfPdSn", "space_group": "F-43m", "property": "relaxed structure and ground state", "method": {"name": "optB88-vdW", "program": "VASP 6.6.1", "in_general": "The crystal is relaxed with density functional theory in VASP, a plane-wave PAW code, using optB88-vdW, a nonlocal van der Waals functional, with spin. DFT starts from a learned potential's guess (PET-MAD or PET-OMat) where that lies near the starting structure, and from the starting structure too where the guess goes far. A few collinear magnetic orders are tried wherever a moment survives, and the relaxation keeps the starting symmetry unless such an order lowers it. All this is at 0 K, for perfectly ordered crystals, without zero-point energy, spin–orbit coupling or a Hubbard U. VASP gives the energies, forces and stresses, and our own optimiser moves the atoms and the cell, with the stress corrected for the finite cutoff."}, "structure": {"cell": {"a": 6.346}, "sites": [["Hf", "4a", 0, 0, 0], ["Pd", "4c", 0.25, 0.25, 0.25], ["Sn", "4b", 0.5, 0.5, 0.5]], "relaxed_in": "optB88-vdW", "starting_structure": "a measured one from the Crystallography Open Database", "before_relaxation": {"space_group": "F-43m", "cell": {"a": 6.299}, "sites": [["Hf", "4a", 0, 0, 0], ["Pd", "4c", 0.25, 0.25, 0.25], ["Sn", "4b", 0.5, 0.5, 0.5]]}}, "values": {"volume_Å3_per_atom": 21.3, "density_g_per_cm3": 10.49, "formation_energy_eV_per_atom": -0.703, "band_gap_eV": 0.4, "least_direct_gap_eV": 1.24, "magnetic_order": "none"}, "measured": ["Measured at an unlisted temperature: a = 6.299 Å (Marazza et al., Journal of the Less-Common Metals 39, 341, 1975; COD 1527754). The relaxed volume is 2.3% larger."], "notes_on_the_results": {"notes": ["Relaxed HfPdSn: space group F-43m, 3 atoms in the primitive cell, 21.30 Å³ per atom, 10.49 g/cm³", "Neighbours: Hf has 4 Pd at 2.75 Å and 6 Sn at 3.17 Å. Pd has 4 Hf at 2.75 Å and 4 Sn at 2.75 Å. Sn has 4 Pd at 2.75 Å and 6 Hf at 3.17 Å.", "Formation energy: −0.703 eV per atom, from hcp Hf (space group P6_3/mmc), fcc Pd (space group Fm-3m, ferromagnetic in optB88-vdW, unlike the real metal) and grey Sn (space group Fd-3m).", "Magnetism: no moments survive from a start with parallel spins.", "Band gap (optB88-vdW): 0.40 eV, indirect, from Γ to X. The least direct gap is 1.24 eV, at X."]}, "run_times": {"this_calculation": ["VASP, optB88-vdW single point, 3 runs (3 atoms): from 23 s (8×8×8 k-mesh) to 69 s (4×4×4 k-mesh, spin-polarised, light settings) on 16 vCPUs (AMD EPYC), summing to 2.0 min.", "The learned potential PET-OMat, finite-difference Hessian to precondition DFT's relaxation (3 atoms): 8 s on 4 vCPUs (AMD EPYC).", "VASP, optB88-vdW relaxation (3 atoms, 5×5×5 k-mesh, 3 steps): 45 s on 16 vCPUs (AMD EPYC).", "VASP, optB88-vdW single point with band energies (3 atoms, 7×7×7 k-mesh, bands at 78 k-points): 52 s on 16 vCPUs (AMD EPYC).", "Together these used 58 vCPU-minutes."]}}